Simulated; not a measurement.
{"formula": "Ba3SiO", "space_group": "C2/m", "property": "band gap", "method": {"name": "HSE06, without phonons or spin–orbit coupling", "program": "dft", "known_error": "In our tests HSE06 closed several narrow gaps, of up to 0.3 eV, and an optical one of 0.75 eV. A zero can also be false where the real crystal has a lower symmetry."}, "notes": ["The calculation keeps the crystal's symmetry, so it could miss a gap that needs orbitals or charges to order, or atoms to pair."], "caution": "The crystal's structure or ground state is in some doubt; see the notes after the results.", "structure": {"cell": {"a": 14.937, "b": 4.902, "c": 10.263, "beta": 106.63}, "sites": [["Ba", "4i", -0.0037, 0, 0.3076], ["Ba", "4i", 0.2449, 0, 0.6612], ["Ba", "4i", 0.3454, 0, 0.0699], ["Si", "4i", 0.4141, 0, 0.4691], ["O", "4i", 0.1948, 0, 0.8742]], "relaxed_in": "r²SCAN+rVV10", "starting_structure": "a calculated one from the Alexandria database"}, "values": {"band_gap_eV": 0.0}, "measured": ["Measured on Ba3SiO (orthorhombic inverse perovskite, Pnma): band gap 0.62 eV (ceramic, 300 K, diffuse reflectance)."], "ground_state": {"method": "r²SCAN+rVV10", "program": "dft", "energy_above_hull_meV_per_atom": 116, "band_gap_eV": 0.0, "magnetic_order": "none"}, "notes_on_the_results": {"notes": ["The remaining notes are on the crystal's structure and ground state.", "The crystal's strongest bonds, judged by their lengths, formed layers before its relaxation, and now form a three-dimensional network.", "The crystal lies 116 meV per atom above another structure of this formula, one from the Materials Project in space group Pnma."]}, "run_times": {"this_property": ["HSE06 single point with band energies (10 atoms, 48 k-points, bands at 2 k-points): 24 s on 16 vCPUs (AMD EPYC)."]}}